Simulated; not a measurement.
{"formula": "GdRh3", "space_group": "P6_3/mmc", "property": "relaxed structure and formation energy", "method": {"name": "r²SCAN", "program": "dft", "known_error": "On alloys and other crystals with few anions or none in our tests, it missed measured formation enthalpies by 0.05 eV per atom and volumes by 1.5% on average. Its competing phases and elements may have used any of our builds. Put on one zero, their energies agreed within 0.13 meV per atom in nine of ten, but about one magnetic run in fifty ended in another state."}, "notes": ["A learned potential took the relaxation's first steps, and DFT finished it. No distortion of lower symmetry was looked for, except any that an order of spins or orbitals brings, so the crystal may be unstable against one.", "The hull is built from a list of measured and predicted phases of these elements, in the same method. Most of those were relaxed by a learned potential and then loosely by DFT, which in a few left the potential's cell as it was.", "In our tests the cohesive energies of 22 transition metals missed by 0.4 eV per atom on average, and a compound carries its elements' errors in proportion.", "The states at the Fermi level are averaged over about 0.1 eV.", "A label such as Gd1 counts that element's sites, in the structure's order.", "The formation energy is relative to ferromagnetic hcp Gd and fcc Rh.", "The relaxed crystal is itself among the listed phases, one from the Materials Project.", "r²SCAN can choose the wrong magnetic order in a metal."], "values": {"formation_energy_eV_per_atom": -0.564, "energy_above_hull_meV_per_atom": 0, "cohesive_energy_eV_per_atom": 5.65, "band_gap_eV": 0.0, "states_at_fermi_level_per_eV_per_atom": 0.83, "unenhanced_sommerfeld_coefficient_mJ_per_K2_per_mol_of_atoms": 1.96, "density_g_per_cm3": 11.21, "volume_Å3_per_atom": 17.25, "magnetic_order": "ferromagnetic", "kind_of_order_is_decided_in_this_method": true, "net_moment_μB_per_formula_unit": 6.96, "dimensions_of_bonding": 3, "is_polar": false, "nearest_neighbours_Å": {"Rh–Rh": 2.61, "Gd–Rh": 3.01}, "neighbours": {"Gd1": "18 Rh (6 at 3.02 and 12 at 3.39 Å) and 2 Gd at 3.62 Å", "Gd2": "12 Rh (6 at 3.01, 3 at 3.11 and 3 at 3.31 Å) and 4 Gd (3 at 3.36 and 1 at 3.62 Å)", "Rh1": "6 Rh at 2.68 Å and 6 Gd at 3.11 Å [icosahedron]", "Rh2": "9 Rh (6 at 2.63 and 3 at 3.02 Å) and 3 Gd at 3.02 Å", "Rh3": "9 Rh (6 at 2.62 and 3 at 3.02 Å) and 3 Gd at 3.02 Å", "Rh4": "7 Rh at 2.61 to 2.68 Å and 5 Gd (2 at 3.01, 1 at 3.31 and 2 at 3.39 Å) [icosahedron]"}, "lowest_mixture_of_other_formulas": [{"formula": "GdRh2", "space_group": "Fd-3m", "share_of_atoms": 0.75, "formation_energy_eV_per_atom": -0.736, "structure_is_from": "the Materials Project"}, {"formula": "Rh", "share_of_atoms": 0.25}], "energy_above_that_mixture_meV_per_atom": -12}, "structure": {"cell": {"a": 5.239, "c": 17.425}, "sites": [["Gd", "2c", "1/3", "2/3", 0.25], ["Gd", "4f", "1/3", "2/3", 0.0421], ["Rh", "2a", 0, 0, 0], ["Rh", "2b", 0, 0, 0.25], ["Rh", "2d", "1/3", "2/3", 0.75], ["Rh", "12k", 0.1671, 0.3342, 0.6269]], "relaxed_in": "r²SCAN", "before_relaxation": {"source": "a calculated one from the Materials Project", "space_group": "P6_3/mmc", "cell": {"a": 5.244, "c": 17.436}, "sites": [["Gd", "2c", "1/3", "2/3", 0.25], ["Gd", "4f", "1/3", "2/3", 0.0417], ["Rh", "2a", 0, 0, 0], ["Rh", "2b", 0, 0, 0.25], ["Rh", "2d", "1/3", "2/3", 0.75], ["Rh", "12k", 0.1671, 0.3342, 0.6268]]}}, "notes_on_the_results": {"notes": ["Another structure of this formula, one built by analogy with a form of LaRh₃, in space group R-3m, lies 6 meV per atom above the crystal."]}, "run_times": {"relaxation_and_ground_state": ["r²SCAN single point (24 atoms, 50 k-points, spin-polarised): 75 s on 4 vCPUs (Intel Xeon).", "r²SCAN single point, 12 runs (spin-polarised): from 8 s (24 atoms, 98 k-points, light settings) to 2.0 min (96 atoms, 24 k-points, light settings) on 16 vCPUs (AMD EPYC), summing to 8.0 min.", "r²SCAN relaxation (24 atoms, 147 k-points, spin-polarised, 5 steps): 23 s on 16 vCPUs (AMD EPYC).", "r²SCAN single point with band energies (24 atoms, 300 k-points, bands at 78 k-points, spin-polarised): 61 s on 16 vCPUs (AMD EPYC).", "Together these used 2.6 vCPU-hours."]}}